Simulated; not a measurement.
{"formula": "Ba6BiSe4", "space_group": "Cmcm", "property": "electric field gradients and quadrupole couplings", "method": {"name": "r²SCAN+rVV10", "program": "dft", "known_error": "In our tests on 74 crystals, none a known magnet or with a U, 83 quadrupole couplings lay typically 10% from the measured ones, but small ones can be far off, and in four salts with nearly degenerate d orbitals Fe's Mössbauer splittings were mostly 1.6 to 3 times too large."}, "notes": ["The gradients are for atoms at rest. Vzz is the tensor's principal value of largest size. A coupling is the size of eQVzz/h, for the isotope's tabulated quadrupole moment Q (Stone, IAEA, INDC(NDS)-0833, 2021, and for Bi arXiv:2503.19488). A site's number counts its element's sites in the structure's order. The gradients are calculated with harder PAW data than usual, which can change the gradients at elements other than Bi by about a tenth.", "Spin–orbit coupling is left out, which can move the gradients at and beside Bi. In our tests it moved some heavy elements' by next to nothing, and Bi's in Bi₂Se₃ by over half.", "The gradients are those of the magnetic state, whose order, uneven filling of the orbitals or slight distortion can give a site a gradient or an asymmetry that the structure's symmetry forbids. Where it makes a site's atoms differ, the largest is given. An NQR line leaves out the hyperfine field of that order, which would split it.", "The remaining notes are on the crystal's structure and ground state.", "r²SCAN+rVV10 can give a metal moments that are too large, or that the real one lacks, and can choose the wrong order."], "caution": "Some of these results are doubtful; see the notes after them.", "values": {"sites": {"Ba1": {"Vzz_1e21_V_per_m2": -3.76, "asymmetry": 0.49, "isotope": "137Ba", "quadrupole_coupling_size_MHz": 21.4, "highest_NQR_line_MHz": 11.1}, "Ba2": {"Vzz_1e21_V_per_m2": -2.42, "asymmetry": 0.89, "isotope": "137Ba", "quadrupole_coupling_size_MHz": 13.8, "highest_NQR_line_MHz": 7.78}, "Ba3": {"Vzz_1e21_V_per_m2": 6.71, "asymmetry": 0.37, "isotope": "137Ba", "quadrupole_coupling_size_MHz": 38.3, "highest_NQR_line_MHz": 19.6}, "Ba4": {"Vzz_1e21_V_per_m2": 5.71, "asymmetry": 0.4, "isotope": "137Ba", "quadrupole_coupling_size_MHz": 32.6, "highest_NQR_line_MHz": 16.7}, "Bi": {"Vzz_1e21_V_per_m2": -30.6, "asymmetry": 0.54, "Vzz_axis": "along a", "isotope": "209Bi", "quadrupole_coupling_size_MHz": 312, "highest_NQR_line_MHz": 50.8}, "Se1": {"Vzz_1e21_V_per_m2": -1.78, "asymmetry": 0.31}, "Se2": {"Vzz_1e21_V_per_m2": -1.08, "asymmetry": 0.18}}}, "structure": {"cell": {"a": 4.77, "b": 15.32, "c": 23.694}, "sites": [["Ba", "4a", 0, 0, 0], ["Ba", "4c", 0, 0.1705, 0.25], ["Ba", "8f", 0, 0.2724, 0.5854], ["Ba", "8f", 0, 0.4559, 0.1643], ["Bi", "4c", 0, 0.8404, 0.25], ["Se", "8f", 0, 0.0926, 0.1227], ["Se", "8f", 0, 0.3621, 0.0412]], "relaxed_in": "r²SCAN+rVV10", "starting_structure": "a calculated one from the Alexandria database"}, "ground_state": {"method": "r²SCAN+rVV10", "program": "dft", "energy_above_hull_meV_per_atom": 32, "magnetic_order": "ferromagnetic", "kind_of_order_is_decided_in_this_method": false}, "notes_on_the_results": {"notes": ["By Löwdin's projections, Bi's p orbital along the axis of Vzz holds 1.36 electrons, and the two across it 1.31 each on average. These counts move charge from anions to cations, so they compare only between sites with like neighbours, and to about 0.03 electron. In our tests an imbalance of under 0.2 electron followed the gradient poorly.", "At Ba1, Ba2, Ba3, Ba4, Se1 and Se2, a coarser mesh of k-points may change the gradient by up to a quarter, or by 0.04 × 10²¹ V/m² where it is small.", "Where the asymmetry is near 1, Vzz's sign and axis say little.", "The remaining notes are on the crystal's structure and ground state.", "The magnetic order is undecided, since a rougher run with opposed spins, which are slight within the atomic spheres, ended near or below parallel spins and wasn't followed up.", "The ground state's bands, in r²SCAN+rVV10, touch or overlap only slightly, and that functional can close a real gap.", "Spin–orbit coupling takes the ground state's density of states at the Fermi level from 0.12 to 0.09 per eV per atom."]}, "run_times": {"this_property": ["r²SCAN+rVV10 single point with electric field gradients (22 atoms, 216 k-points, spin-polarised, 800 eV cutoff): 5.8 min on 32 vCPUs (AMD EPYC).", "r²SCAN+rVV10 single point with electric field gradients (22 atoms, 225 k-points, spin-polarised, 800 eV cutoff): 14 min on 16 vCPUs (AMD EPYC).", "r²SCAN+rVV10 single point (22 atoms, 225 k-points, spin-polarised): 3.7 min on 16 vCPUs (AMD EPYC).", "Together these used 7.8 vCPU-hours."]}}